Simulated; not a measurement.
{"formula": "TaOSCl7", "space_group": "Pnma", "property": "electric field gradients and quadrupole couplings", "method": {"name": "r²SCAN+rVV10", "program": "dft", "known_error": "In our tests on 74 crystals, 83 quadrupole couplings of various elements lay typically 10% from the measured ones, and within 25% four times in five, though small ones can be far off."}, "notes": ["The gradients are for atoms at rest. Vzz is the tensor's principal value of largest size. A coupling is the size of eQVzz/h, for the isotope's tabulated quadrupole moment Q (Stone, IAEA, INDC(NDS)-0833, 2021). A site's number counts its element's sites in the structure's order.", "Spin–orbit coupling is left out, which can move the gradients at and beside Ta. In our tests it moved some heavy elements' by next to nothing, and Bi's in Bi₂Se₃ by over half.", "The remaining notes are on the crystal's structure and ground state.", "In a crystal of molecules, the gap in r²SCAN+rVV10 was typically 35 to 45% narrower than by G₀W₀ in our tests."], "caution": "The crystal's structure or ground state is in some doubt; see the notes after the results.", "structure": {"cell": {"a": 15.883, "b": 9.022, "c": 7.087}, "sites": [["Ta", "4c", 0.1329, 0.25, -0.0056], ["O", "4c", 0.2506, 0.25, 0.1698], ["S", "4c", 0.3436, 0.25, 0.1732], ["Cl", "4c", 0.0127, 0.25, 0.8261], ["Cl", "4c", 0.0698, 0.25, 0.295], ["Cl", "4c", 0.2212, 0.25, 0.7363], ["Cl", "8d", 0.1195, 0.575, 0.5086], ["Cl", "8d", 0.1462, 0.5068, 0.0168]], "relaxed_in": "r²SCAN+rVV10", "starting_structure": "a measured one from the Crystallography Open Database"}, "values": {"sites": {"Ta": {"Vzz_1e21_V_per_m2": 18.8, "asymmetry": 0.08, "isotope": "181Ta", "quadrupole_coupling_size_MHz": 1438, "highest_NQR_line_MHz": 308}, "O": {"Vzz_1e21_V_per_m2": 13.2, "asymmetry": 0.02, "isotope": "17O", "quadrupole_coupling_size_MHz": 8.15, "highest_NQR_line_MHz": 2.45}, "S": {"Vzz_1e21_V_per_m2": -18.5, "asymmetry": 0.01, "isotope": "33S", "quadrupole_coupling_size_MHz": 31.0, "highest_NQR_line_MHz": 15.5}, "Cl1": {"Vzz_1e21_V_per_m2": 7.27, "asymmetry": 0.01, "Vzz_axis": "towards a neighbouring Ta", "isotope": "35Cl", "quadrupole_coupling_size_MHz": 14.4, "highest_NQR_line_MHz": 7.18}, "Cl2": {"Vzz_1e21_V_per_m2": 8.03, "asymmetry": 0.32, "Vzz_axis": "towards a neighbouring Ta", "isotope": "35Cl", "quadrupole_coupling_size_MHz": 15.9, "highest_NQR_line_MHz": 8.06}, "Cl3": {"Vzz_1e21_V_per_m2": 7.86, "asymmetry": 0.4, "Vzz_axis": "towards a neighbouring Ta", "isotope": "35Cl", "quadrupole_coupling_size_MHz": 15.5, "highest_NQR_line_MHz": 7.97}, "Cl4": {"Vzz_1e21_V_per_m2": 35.1, "asymmetry": 0.04, "Vzz_axis": "towards a neighbouring S", "isotope": "35Cl", "quadrupole_coupling_size_MHz": 69.3, "highest_NQR_line_MHz": 34.6}, "Cl5": {"Vzz_1e21_V_per_m2": 8.53, "asymmetry": 0.26, "Vzz_axis": "towards a neighbouring Ta", "isotope": "35Cl", "quadrupole_coupling_size_MHz": 16.9, "highest_NQR_line_MHz": 8.52}}}, "ground_state": {"method": "r²SCAN+rVV10", "program": "dft", "energy_above_hull_meV_per_atom": 0, "magnetic_order": "none"}, "notes_on_the_results": {"notes": ["By Löwdin's projections, Cl2's p orbital along the axis of Vzz holds 1.70 electrons, and the two across it 1.84 each on average; Cl4's p orbital along the axis of Vzz holds 1.29 electrons, and the two across it 1.92 each on average; Cl5's p orbital along the axis of Vzz holds 1.69 electrons, and the two across it 1.84 each on average. These counts move charge from anions to cations, so they compare only between sites with like neighbours, and to about 0.03 electron. In our tests such counts followed large changes of a gradient, but not always those of about 10%.", "The remaining notes are on the crystal's structure and ground state.", "Its volume ends 8% smaller and its cell's a ends 6% shorter than in the measured structure from which it began. The calculation leaves out thermal and zero-point expansion."]}, "run_times": {"this_property": ["r²SCAN+rVV10 single point with electric field gradients (40 atoms, 40 k-points): 53 s on 16 vCPUs (Intel Xeon).", "r²SCAN+rVV10 single point (40 atoms, 40 k-points): 63 s on 16 vCPUs (Intel Xeon).", "Together these used 31 vCPU-minutes."]}}